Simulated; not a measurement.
{"material": "amorphous W₅₀Zr₅₀", "family": "amorphous metals", "design": {"base": "Zr", "second": "W", "second_percent": 50, "third": null, "third_percent": 0, "fourth": null, "fourth_percent": 0}, "nominal_atomic_percent": {"W": 50.0, "Zr": 50.0}, "method": "One cell of this glass, which learned potentials quenched from the melt and DFT then relaxed. One cell's values scatter about the glass's. So fast a quench leaves more disorder than a real glass has, and the composition may really crystallise or unmix. VASP then calculated the cells in r²SCAN at one k-point, without spin. A cell counts as relaxed if no force is over 0.15 eV/Å. For the moduli, our DFT code relaxed the atoms of this cell further, to a tolerance of 0.01 eV/Å, in r²SCAN at one k-point, at VASP's volume and with spin treated as in VASP. No atom moved by more than 0.03 Å. Our DFT code then relaxed the atoms again under each of six strains, at ±1%. A cell gives no moduli if an atom then moves by over 0.15 Å. One k-point is coarse for a metal, so a finer mesh could move the moduli either way. The moduli are Voigt's averages, an upper bound. Neighbours are counted within the mean of their solid-angle shells, and their means are over the atoms. The mean bond length averages each kind of bond's median. The formation energy is from the elements' crystals and molecules, whose runs had their own cutoff and k-meshes, with no correction.", "check_against_measurements": {"summary": "Against measurements on amorphous metals, this method's mean error, and its root-mean-square error in a change, were: density 3% high and 9% (31 cases); Young's modulus 9% low and 17% (58 cases, and 2 with no value). Over amorphous materials of all sorts, they were 1% high and 2% for 50 bond lengths, and 1% high and 13% for 53 coordination numbers. No formation energy or thermal conductivity was compared. Magnetisations were compared almost only for alloys rich in Fe, Co and Ni. The spins start parallel, so a dilute alloy can keep a moment here and really be no ferromagnet, as Co₄₅Y₅₅ did, with 0.12 T. Moduli for which DFT relaxed the atoms under strain, as here, weren't compared with measurements. In those that were, a learned potential proposed how the atoms shift, which relaxes them less fully, and so gives stiffer values. So this record's method is probably further below measured moduli, on average, than that comparison shows.", "properties": {"density": {"bar": "missed, with an error in a change of 9%, against a bar of 5.5% and 80% for predicting no change", "least_change_taken_as_resolved": "10%"}, "Young's modulus": {"bar": "unchecked", "least_change_taken_as_resolved": "22%"}}}, "atoms_in_the_cell": {"W": 50, "Zr": 50}, "density_g_per_cm3": 11.571, "youngs_modulus_gpa": 95.404, "mean_coordination": 12.44, "mean_bond_length_angstrom": 3.045, "formation_energy_ev_per_atom": 0.213, "bulk_modulus_gpa": 147.962, "shear_modulus_gpa": 34.256, "failures": [], "structure_from_the_learned_potential": {"cubic_cell_side_angstrom": 12.536, "positions_angstrom": {"W": [[11.511, 9.468, 9.138], [8.659, 4.24, 2.705], [11.3, 1.199, 4.325], [0.916, 9.008, 11.151], [7.019, 7.619, 12.387], [1.108, 12.153, 3.391], [5.674, 0.813, 6.177], [3.698, 10.024, 9.946], [10.567, 0.767, 6.802], [4.166, 9.12, 7.56], [11.018, 3.474, 1.088], [5.106, 10.727, 5.61], [2.166, 7.691, 3.827], [7.796, 7.398, 2.499], [4.402, 0.094, 10.474], [4.181, 8.496, 12.237], [1.603, 9.379, 8.413], [0.483, 9.499, 3.184], [12.509, 1.434, 1.912], [8.454, 10.569, 2.799], [7.294, 0.755, 10.305], [1.895, 8.562, 1.056], [0.53, 1.355, 8.536], [6.583, 2.598, 2.196], [5.012, 6.481, 7.053], [3.363, 10.986, 12.389], [11.754, 8.564, 0.886], [3.341, 0.83, 2.339], [6.627, 9.166, 3.999], [7.658, 3.241, 9.321], [4.933, 5.915, 11.949], [12.463, 11.303, 7.557], [6.836, 5.085, 1.108], [12.218, 2.873, 6.73], [9.131, 9.068, 0.648], [11.1, 10.385, 11.647], [10.452, 4.286, 11.314], [2.888, 2.166, 9.72], [10.915, 5.071, 8.882], [0.971, 11.164, 0.844], [5.357, 1.738, 8.651], [2.619, 6.147, 0.99], [4.812, 2.574, 4.254], [2.794, 4.291, 11.466], [0.89, 0.538, 5.94], [10.198, 7.195, 7.724], [3.436, 0.255, 4.825], [4.412, 8.073, 5.027], [7.972, 1.302, 7.617], [0.163, 7.09, 8.831]], "Zr": [[8.03, 2.234, 4.753], [1.064, 11.796, 10.324], [4.824, 7.172, 2.203], [9.805, 6.139, 1.021], [7.785, 5.453, 10.914], [3.179, 12.128, 7.801], [8.592, 11.839, 12.495], [3.55, 10.352, 2.859], [6.314, 5.298, 4.069], [10.481, 7.453, 10.887], [12.253, 8.461, 6.113], [9.23, 1.162, 2.338], [10.323, 2.277, 9.31], [5.418, 2.942, 11.48], [2.846, 7.075, 10.027], [5.821, 7.835, 9.666], [6.146, 3.681, 6.634], [11.358, 11.112, 4.879], [11.173, 3.831, 3.837], [5.664, 0.398, 0.518], [3.19, 5.19, 4.401], [0.309, 6.023, 11.868], [6.319, 11.266, 8.295], [4.186, 3.864, 1.709], [0.339, 2.873, 11.159], [7.704, 5.97, 7.955], [9.977, 11.911, 9.343], [9.532, 3.813, 6.684], [6.24, 10.518, 11.183], [4.752, 4.711, 9.133], [2.343, 6.957, 6.834], [12.534, 6.503, 2.757], [3.111, 2.697, 6.796], [6.954, 8.513, 6.661], [1.254, 3.89, 1.521], [6.145, 12.425, 3.442], [8.583, 9.195, 9.851], [11.188, 0.745, 12.068], [9.668, 9.812, 6.99], [10.215, 8.574, 3.526], [6.196, 9.851, 1.38], [1.351, 4.478, 8.781], [9.147, 6.309, 5.021], [8.159, 11.754, 5.506], [2.07, 10.222, 5.576], [2.49, 1.325, 12.447], [11.002, 11.293, 1.912], [12.398, 5.499, 6.078], [8.381, 2.687, 12.375], [1.582, 2.543, 4.146]]}}, "structure_relaxed_by_dft": {"cubic_cell_side_angstrom": 12.544, "positions_angstrom": {"W": [[11.429, 9.485, 9.08], [8.698, 4.264, 2.742], [11.38, 1.139, 4.298], [0.817, 8.994, 11.112], [7.006, 7.625, 12.406], [1.218, 12.166, 3.269], [5.677, 0.817, 6.203], [3.667, 10.033, 10.003], [10.59, 0.738, 6.772], [4.163, 9.164, 7.612], [11.008, 3.478, 1.16], [5.098, 10.757, 5.63], [2.186, 7.75, 3.826], [7.776, 7.398, 2.486], [4.37, 0.072, 10.53], [4.218, 8.481, 12.245], [1.569, 9.436, 8.435], [0.521, 9.514, 3.147], [12.455, 1.434, 1.915], [8.532, 10.578, 2.861], [7.292, 0.785, 10.342], [1.894, 8.602, 0.976], [0.521, 1.384, 8.458], [6.623, 2.605, 2.195], [4.972, 6.44, 7.025], [3.404, 10.988, 12.436], [11.743, 8.523, 0.816], [3.69, 1.082, 2.437], [6.661, 9.195, 4.015], [7.574, 3.181, 9.385], [4.922, 5.896, 11.929], [12.448, 11.307, 7.549], [6.816, 5.101, 1.117], [12.212, 2.856, 6.604], [9.128, 9.128, 0.612], [11.059, 10.398, 11.601], [10.48, 4.276, 11.358], [2.847, 2.118, 9.773], [11.017, 5.059, 8.92], [0.937, 11.102, 0.744], [5.301, 1.689, 8.693], [2.624, 6.215, 0.85], [4.858, 2.602, 4.251], [2.753, 4.252, 11.475], [0.937, 0.511, 5.916], [10.119, 7.193, 7.732], [3.433, 0.196, 4.854], [4.416, 8.107, 5.033], [7.963, 1.268, 7.63], [0.143, 7.101, 8.899]], "Zr": [[8.058, 2.309, 4.782], [1.034, 11.881, 10.325], [4.843, 7.206, 2.225], [9.786, 6.159, 0.972], [7.765, 5.442, 10.934], [3.154, 12.148, 7.82], [8.585, 11.87, 0.021], [3.634, 10.369, 2.89], [6.359, 5.351, 4.154], [10.454, 7.459, 10.859], [12.213, 8.447, 6.118], [9.231, 1.163, 2.401], [10.319, 2.291, 9.281], [5.38, 2.944, 11.588], [2.835, 7.09, 10.039], [5.783, 7.835, 9.653], [6.14, 3.644, 6.67], [11.442, 11.082, 4.874], [11.183, 3.819, 3.913], [5.746, 0.387, 0.497], [3.34, 5.223, 4.67], [0.275, 5.984, 11.767], [6.297, 11.265, 8.3], [4.199, 4.057, 1.823], [0.32, 2.818, 11.15], [7.677, 5.904, 7.957], [9.923, 11.916, 9.286], [9.562, 3.85, 6.766], [6.309, 10.513, 11.181], [4.702, 4.634, 9.156], [2.272, 7.046, 6.861], [0.007, 6.487, 2.671], [3.107, 2.645, 6.805], [6.944, 8.485, 6.682], [1.225, 3.93, 1.494], [6.214, 12.426, 3.44], [8.56, 9.145, 9.711], [11.11, 0.757, 12.084], [9.592, 9.735, 6.82], [10.289, 8.52, 3.44], [6.217, 9.857, 1.385], [1.365, 4.465, 8.754], [9.196, 6.293, 4.99], [8.15, 11.779, 5.571], [2.086, 10.198, 5.597], [2.488, 1.294, 0.046], [11.009, 11.25, 1.905], [12.372, 5.543, 6.104], [8.386, 2.721, 12.427], [1.674, 2.544, 4.062]]}}, "run_times": ["tight r²SCAN relaxation in our DFT code, 6 runs (100 atoms): 29 to 113 s each on 16 vCPUs (AMD EPYC, Intel Xeon).", "r²SCAN relaxations in our DFT code at a strain of each sign, 29 runs (100 atoms): 47 to 354 s each on 16 vCPUs (AMD EPYC, Intel Xeon)."]}